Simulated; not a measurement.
{"formula": "BaCo2(PO4)2·H2O", "space_group": "C2", "property": "refractive index and optical absorption", "method": {"name": "r²SCAN+U by independent particles, moved to HSE06's gap, without excitons, local fields, phonons or spin–orbit coupling", "program": "dft", "known_error": "We have no test on magnets, and in our tests on 54 other crystals with direct gaps over 1.2 eV, it missed the refractive index measured below the gap by 3% on average."}, "notes": ["In a magnet one shift for all transitions is crude, and those within an ion's own shell, which colour many such crystals, are missing.", "The onsets share the error of HSE06's gap. In our tests on 44 magnetic insulators of 3d metals, HSE06 missed the measured gap, mostly an edge of absorption, by 0.7 eV on average, and was usually too wide.", "The remaining notes are on the crystal's structure and ground state.", "In our tests on oxides, the gap in r²SCAN with a U missed measured ones by 0.5 eV on average, and was about as often too wide as too narrow.", "r²SCAN+U can choose the wrong magnetic order, or give one to a crystal that really has none."], "structure": {"cell": {"a": 9.245, "b": 4.891, "c": 8.328, "beta": 91.85}, "sites": [["Ba", "2a", 0, 0, 0], ["Co", "4c", 0.1675, 0.4405, 0.6475], ["H", "4c", 0.0592, 0.0552, 0.4339], ["P", "4c", 0.1544, 0.5079, 0.2613], ["O", "2b", 0, 0.1713, 0.5], ["O", "4c", 0.0058, 0.5589, 0.7908], ["O", "4c", 0.1794, 0.1986, 0.2546], ["O", "4c", 0.1829, 0.6327, 0.4319], ["O", "4c", 0.2444, 0.1678, 0.8466]], "relaxed_in": "r²SCAN+U (U = 2.3 eV on Co)", "starting_structure": "a calculated one from the Materials Project"}, "values": {"refractive_index_at_long_wavelengths": 1.69, "electronic_permittivity": 2.85, "refractive_index_at_589_nm": 1.7, "refractive_index_at_589_nm_by_polarisation": {"at 44° from c": 1.69, "along b": 1.7, "at 42° from a": 1.71}, "birefringence_at_long_wavelengths": 0.019, "birefringence_at_589_nm": 0.02, "abbe_number": 58, "onset_of_direct_absorption_at_1_per_μm_eV": 5.0, "onset_above_band_gap_eV": 0.01, "onset_of_direct_absorption_at_10_per_μm_eV": 5.76, "direct_absorption_at_589_nm_per_μm": 0, "efficiency_of_an_ideal_solar_cell_0.5_μm_thick_by_direct_absorption_percent": 0.0}, "ground_state": {"method": "r²SCAN+U", "program": "dft", "energy_above_hull_meV_per_atom": 6, "magnetic_order": "antiferromagnetic"}, "notes_on_the_results": {"notes": ["Every transition is moved up by 1.16 eV, which makes the least direct gap 5.00 eV, as in HSE06. That is also its band gap, to within 0.02 eV.", "The transition across r²SCAN+U's least direct gap is weak: its Kane energy 2|p|²/m is 0.02 eV, as a mean over polarisations. No transition at that point up to 3.0 eV higher has a mean Kane energy of 1 eV.", "Some polarisation reaches 1 per μm at 5.00 eV, and at 5.64 eV all of them do, a spread of 0.64 eV. The first polarisation lies at 39° from c and the last at 36° from c, 3° apart. In between, the strongest absorption falls back to 0.03 per μm, at 5.41 eV.", "Up to 12 eV, the mean ε₂, smoothed, has peaks of 0.49 at 5.8 eV and 0.71 at 6.3 eV."]}, "run_times": {"this_property": ["HSE06 single point with band energies (32 atoms, 16 k-points, bands at 6 k-points, spin-polarised): 2.3 min on 16 vCPUs (AMD EPYC).", "r²SCAN+U single point with independent-particle optics, 2 runs (32 atoms, 120 k-points, spin-polarised): 3.3 min (1 k-point for the optics, 82 empty bands) and 35 min (116 empty bands) on 16 vCPUs (AMD EPYC).", "Together these used 11 vCPU-hours."]}}